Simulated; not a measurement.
{"formula": "C9H11Cu2N15", "space_group": "P-1", "property": "electric field gradients and quadrupole couplings", "method": {"name": "r²SCAN+rVV10", "program": "dft", "known_error": "In our tests on 74 crystals, none a known magnet or with a U, 83 quadrupole couplings lay typically 10% from the measured ones, but small ones can be far off, and in four salts with nearly degenerate d orbitals Fe's Mössbauer splittings were mostly 1.6 to 3 times too large."}, "notes": ["The gradients are for atoms at rest. Vzz is the tensor's principal value of largest size. A coupling is the size of eQVzz/h, for the isotope's tabulated quadrupole moment Q (Stone, IAEA, INDC(NDS)-0833, 2021). A site's number counts its element's sites in the structure's order.", "The gradients are those of the magnetic state, whose order, uneven filling of the orbitals or slight distortion can give a site a gradient or an asymmetry that the structure's symmetry forbids. Where it makes a site's atoms differ, the largest is given. An NQR line leaves out the hyperfine field of that order, which would split it.", "Our tests had no ²H, and no ¹⁴N in a molecule. Where water or a CH₃, NH₃ or NH₄ group turns, a measured coupling is an average, and can be far smaller.", "The remaining notes are on the crystal's structure and ground state.", "r²SCAN makes azides too stable beside N₂. So an azide can seem stable though the real one would release energy by giving off N₂.", "Without a U, the gap in r²SCAN+rVV10 of a compound with moments on an open d shell can be several times too narrow.", "r²SCAN+rVV10 can choose the wrong magnetic order, or give one to a crystal that really has none."], "caution": "Some of these results are doubtful; see the notes after them.", "structure": {"cell": {"a": 7.548, "b": 8.491, "c": 12.72, "alpha": 84.84, "beta": 80.42, "gamma": 72.65}, "sites": [["Cu", "2i", 0.1604, 0.042, 0.4139], ["Cu", "2i", 0.3103, 0.5445, 0.0826], ["C", "2i", 0.0152, 0.1917, 0.9861], ["C", "2i", 0.1062, 0.3815, 0.8858], ["C", "2i", 0.1801, 0.387, 0.3939], ["C", "2i", 0.2069, 0.1426, 0.9711], ["C", "2i", 0.2119, 0.2887, 0.2384], ["C", "2i", 0.2246, 0.4996, 0.3179], ["C", "2i", 0.2771, 0.2248, 0.6506], ["C", "2i", 0.4451, 0.9644, 0.6462], ["C", "2i", 0.4617, 0.2161, 0.6192], ["N", "2i", 0.0461, 0.659, 0.0676], ["N", "2i", 0.1077, 0.8614, 0.5191], ["N", "2i", 0.1103, 0.9404, 0.2625], ["N", "2i", 0.1721, 0.2543, 0.3429], ["N", "2i", 0.2034, 0.7262, 0.5449], ["N", "2i", 0.2297, 0.8606, 0.2017], ["N", "2i", 0.2444, 0.4363, 0.2195], ["N", "2i", 0.2609, 0.2648, 0.9083], ["N", "2i", 0.2704, 0.0651, 0.6676], ["N", "2i", 0.2567, 0.7275, 0.7889], ["N", "2i", 0.2915, 0.5978, 0.5698], ["N", "2i", 0.3363, 0.6591, 0.8566], ["N", "2i", 0.349, 0.7794, 0.1402], ["N", "2i", 0.4168, 0.5872, 0.929], ["N", "2i", 0.4345, 0.9476, 0.3834], ["H", "2i", 0.0807, 0.8696, 0.9688], ["H", "2i", 0.107, 0.4911, 0.8361], ["H", "2i", 0.1506, 0.0315, 0.694], ["H", "2i", 0.1572, 0.3912, 0.4795], ["H", "2i", 0.1528, 0.3284, 0.6623], ["H", "2i", 0.2152, 0.2077, 0.1769], ["H", "2i", 0.2427, 0.6187, 0.3267], ["H", "2i", 0.3063, 0.0333, 0.9991], ["H", "2i", 0.3987, 0.2618, 0.8815], ["H", "2i", 0.4793, 0.8317, 0.6513], ["H", "2i", 0.4777, 0.6836, 0.4013]], "relaxed_in": "r²SCAN+rVV10", "starting_structure": "a measured one from the Crystallography Open Database"}, "values": {"sites": {"Cu1": {"Vzz_1e21_V_per_m2": -9.78, "asymmetry": 0.16, "Vzz_axis": "at 87° to its shortest bond (to N)", "isotope": "63Cu", "quadrupole_coupling_size_MHz": 52.0, "highest_NQR_line_MHz": 26.1}, "Cu2": {"Vzz_1e21_V_per_m2": -9.93, "asymmetry": 0.14, "Vzz_axis": "at 85° to its shortest bond (to N)", "isotope": "63Cu", "quadrupole_coupling_size_MHz": 52.8, "highest_NQR_line_MHz": 26.5}, "C1": {"Vzz_1e21_V_per_m2": -2.08, "asymmetry": 0.05}, "C2": {"Vzz_1e21_V_per_m2": -1.91, "asymmetry": 0.02}, "C3": {"Vzz_1e21_V_per_m2": -2.02, "asymmetry": 0.05}, "C4": {"Vzz_1e21_V_per_m2": -2.23, "asymmetry": 0.46}, "C5": {"Vzz_1e21_V_per_m2": -1.54, "asymmetry": 0.13}, "C6": {"Vzz_1e21_V_per_m2": -1.92, "asymmetry": 0.24}, "C7": {"Vzz_1e21_V_per_m2": -2.32, "asymmetry": 0.42}, "C8": {"Vzz_1e21_V_per_m2": -2.0, "asymmetry": 0.02}, "C9": {"Vzz_1e21_V_per_m2": -2.16, "asymmetry": 0.09}, "N1": {"Vzz_1e21_V_per_m2": -4.17, "asymmetry": 0.66, "isotope": "14N", "quadrupole_coupling_size_MHz": 2.06, "highest_NQR_line_MHz": 1.89}, "N2": {"Vzz_1e21_V_per_m2": 7.07, "asymmetry": 0.5, "isotope": "14N", "quadrupole_coupling_size_MHz": 3.49, "highest_NQR_line_MHz": 3.06}, "N3": {"Vzz_1e21_V_per_m2": 3.84, "asymmetry": 0.24, "isotope": "14N", "quadrupole_coupling_size_MHz": 1.9, "highest_NQR_line_MHz": 1.54}, "N4": {"Vzz_1e21_V_per_m2": 3.41, "asymmetry": 0.98, "isotope": "14N", "quadrupole_coupling_size_MHz": 1.68, "highest_NQR_line_MHz": 1.68}, "N5": {"Vzz_1e21_V_per_m2": -0.68, "asymmetry": 0.46, "isotope": "14N", "quadrupole_coupling_size_MHz": 0.336, "highest_NQR_line_MHz": 0.291}, "N6": {"Vzz_1e21_V_per_m2": -0.96, "asymmetry": 0.16, "isotope": "14N", "quadrupole_coupling_size_MHz": 0.475, "highest_NQR_line_MHz": 0.375}, "N7": {"Vzz_1e21_V_per_m2": 3.36, "asymmetry": 0.89, "isotope": "14N", "quadrupole_coupling_size_MHz": 1.66, "highest_NQR_line_MHz": 1.61}, "N8": {"Vzz_1e21_V_per_m2": -3.33, "asymmetry": 0.8, "isotope": "14N", "quadrupole_coupling_size_MHz": 1.65, "highest_NQR_line_MHz": 1.57}, "N9": {"Vzz_1e21_V_per_m2": -3.39, "asymmetry": 0.62, "isotope": "14N", "quadrupole_coupling_size_MHz": 1.68, "highest_NQR_line_MHz": 1.52}, "N10": {"Vzz_1e21_V_per_m2": -3.09, "asymmetry": 1.0, "isotope": "14N", "quadrupole_coupling_size_MHz": 1.53, "highest_NQR_line_MHz": 1.53}, "N11": {"Vzz_1e21_V_per_m2": 3.17, "asymmetry": 0.88, "isotope": "14N", "quadrupole_coupling_size_MHz": 1.57, "highest_NQR_line_MHz": 1.52}, "N12": {"Vzz_1e21_V_per_m2": -0.7, "asymmetry": 0.2, "isotope": "14N", "quadrupole_coupling_size_MHz": 0.345, "highest_NQR_line_MHz": 0.276}, "N13": {"Vzz_1e21_V_per_m2": 4.7, "asymmetry": 0.19, "isotope": "14N", "quadrupole_coupling_size_MHz": 2.32, "highest_NQR_line_MHz": 1.85}, "N14": {"Vzz_1e21_V_per_m2": 6.93, "asymmetry": 0.47, "isotope": "14N", "quadrupole_coupling_size_MHz": 3.42, "highest_NQR_line_MHz": 2.97}, "N15": {"Vzz_1e21_V_per_m2": -4.05, "asymmetry": 0.7, "isotope": "14N", "quadrupole_coupling_size_MHz": 2.0, "highest_NQR_line_MHz": 1.85}, "H1": {"Vzz_1e21_V_per_m2": 2.98, "asymmetry": 0.09, "isotope": "2H", "quadrupole_coupling_size_MHz": 0.206, "highest_NQR_line_MHz": 0.159}, "H2": {"Vzz_1e21_V_per_m2": 2.85, "asymmetry": 0.1, "isotope": "2H", "quadrupole_coupling_size_MHz": 0.197, "highest_NQR_line_MHz": 0.152}, "H3": {"Vzz_1e21_V_per_m2": 3.01, "asymmetry": 0.12, "isotope": "2H", "quadrupole_coupling_size_MHz": 0.208, "highest_NQR_line_MHz": 0.162}, "H4": {"Vzz_1e21_V_per_m2": 2.99, "asymmetry": 0.09, "isotope": "2H", "quadrupole_coupling_size_MHz": 0.207, "highest_NQR_line_MHz": 0.16}, "H5": {"Vzz_1e21_V_per_m2": 2.93, "asymmetry": 0.07, "isotope": "2H", "quadrupole_coupling_size_MHz": 0.203, "highest_NQR_line_MHz": 0.156}, "H6": {"Vzz_1e21_V_per_m2": 2.94, "asymmetry": 0.1, "isotope": "2H", "quadrupole_coupling_size_MHz": 0.203, "highest_NQR_line_MHz": 0.157}, "H7": {"Vzz_1e21_V_per_m2": 3.02, "asymmetry": 0.1, "isotope": "2H", "quadrupole_coupling_size_MHz": 0.208, "highest_NQR_line_MHz": 0.161}, "H8": {"Vzz_1e21_V_per_m2": 2.9, "asymmetry": 0.09, "isotope": "2H", "quadrupole_coupling_size_MHz": 0.2, "highest_NQR_line_MHz": 0.155}, "H9": {"Vzz_1e21_V_per_m2": 2.68, "asymmetry": 0.15, "isotope": "2H", "quadrupole_coupling_size_MHz": 0.185, "highest_NQR_line_MHz": 0.146}, "H10": {"Vzz_1e21_V_per_m2": 2.9, "asymmetry": 0.09, "isotope": "2H", "quadrupole_coupling_size_MHz": 0.2, "highest_NQR_line_MHz": 0.155}, "H11": {"Vzz_1e21_V_per_m2": 2.98, "asymmetry": 0.09, "isotope": "2H", "quadrupole_coupling_size_MHz": 0.206, "highest_NQR_line_MHz": 0.159}}}, "ground_state": {"method": "r²SCAN+rVV10", "program": "dft", "energy_above_hull_meV_per_atom": 306, "magnetic_order": "antiferromagnetic"}, "notes_on_the_results": {"notes": ["By Löwdin's projections, Cu1's d orbitals hold 9.33 electrons, and dxy + dx²−y² − (dxz + dyz)/2 − dz² is −0.54, with z along the axis of Vzz; Cu2's d orbitals hold 9.33 electrons, and dxy + dx²−y² − (dxz + dyz)/2 − dz² is −0.54, with z along the axis of Vzz. These counts move charge from anions to cations, so they compare only between sites with like neighbours, and to about 0.03 electron. A positive imbalance makes Vzz more positive, but uneven p orbitals, which aren't counted, often outweigh it.", "Where the asymmetry is near 1, Vzz's sign and axis say little.", "The remaining notes are on the crystal's structure and ground state.", "Its volume ends 6% smaller than in the measured structure from which it began. The calculation leaves out thermal and zero-point expansion."]}, "run_times": {"this_property": ["r²SCAN+rVV10 single point with electric field gradients (74 atoms, 60 k-points, spin-polarised): 3.6 min on 16 vCPUs (AMD EPYC).", "r²SCAN+rVV10 single point (74 atoms, 60 k-points, spin-polarised): 5.2 min on 16 vCPUs (AMD EPYC).", "Together these used 2.4 vCPU-hours."]}}